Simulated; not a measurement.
{"formula": "LaAgOS", "space_group": "P4/nmm", "property": "phonon spectrum", "method": {"name": "harmonic phonons by finite displacements in r²SCAN", "program": "The DFT code for the forces and phonopy 4.13 for the interpolation, with our own scripts for the force constants and sums", "known_error": "In our tests of r²SCAN on insulators without moments, the highest optical frequency at Γ, without any longitudinal shift, was typically 1.3% from the measured one (91 crystals) and the entropy at 298 K 1.2% (62), with nine in ten within about 6 and 4%, but one soft polar mode was 30% too low."}, "notes": ["The force constants are from frozen waves at 7 distinct wavevectors, on a superlattice that is at least 11 Å across.", "The LO–TO splitting is from Born charges and ε∞ found by perturbation theory with r²SCAN.", "The optical frequencies at Γ are without the shift of the longitudinal modes.", "The sums over the modes are given whether or not the crystal survives to each temperature, and leave out anharmonicity and thermal expansion.", "An instability between the calculated wavevectors could be missed, as could a weak one to a uniform strain.", "The Debye temperature is that of a Debye spectrum with the same mean frequency, and can lie far from the usual one, which rests on the sound waves.", "The dispersion's lines are in the reciprocal axes of the conventional cell, and run from Γ up to the wave that doubles the primitive cell. A point with * is interpolated, which is least sure for the lowest branches, and can make a real mode imaginary. At ζ = 0 the longitudinal modes have their shift for that direction.", "The remaining notes are on the crystal's structure and ground state.", "r²SCAN puts Cu's and Ag's filled d levels too high, so such a compound's gap is typically 0.6 to 1.1 eV too narrow, and can close."], "structure": {"origin_choice": 2, "cell": {"a": 4.069, "c": 9.1}, "sites": [["Ag", "2a", 0.75, 0.25, 0], ["La", "2c", 0.25, 0.25, 0.3646], ["O", "2b", 0.75, 0.25, 0.5], ["S", "2c", 0.25, 0.25, 0.8081]], "relaxed_in": "r²SCAN", "starting_structure": "a measured one from the Crystallography Open Database"}, "values": {"has_imaginary_modes": false, "highest_frequency_cm-1": 539, "optical_frequencies_at_gamma_cm-1": [35, 35, 55, 88, 106, 106, 110, 110, 117, 117, 178, 178, 183, 188, 262, 299, 299, 306, 432, 432, 461], "highest_longitudinal_frequency_at_gamma_cm-1": 539, "frequencies_at_zone_boundary_cm-1": {"M": [12, 12, 52, 52, 111, 111, 115, 115, 127, 127, 201, 201, 203, 203, 221, 221, 228, 228, 275, 275, 295, 295, 528, 528], "A": [12, 12, 52, 52, 112, 112, 116, 116, 126, 126, 200, 200, 209, 209, 221, 221, 225, 225, 275, 275, 295, 295, 528, 528], "Z": [27, 27, 34, 34, 55, 64, 64, 105, 105, 108, 108, 119, 119, 178, 178, 186, 247, 260, 299, 299, 306, 432, 432, 539], "R": [55, 55, 79, 79, 87, 87, 92, 92, 98, 98, 144, 144, 183, 183, 197, 197, 236, 236, 336, 336, 371, 371, 466, 466], "X": [56, 56, 79, 79, 84, 84, 97, 97, 99, 99, 144, 144, 181, 181, 205, 205, 232, 232, 336, 336, 371, 371, 466, 466]}, "dispersion_cm-1": {"(ζ, 0, 0)": {"ζ = 0": [0, 0, 0, 35, 37, 55, 88, 106, 106, 110, 117, 117, 168, 178, 178, 183, 188, 262, 299, 306, 419, 432, 432, 461], "ζ = 1/8*": [24, 26, 39, 45, 52, 56, 82, 105, 107, 114, 115, 130, 173, 177, 185, 186, 187, 257, 304, 306, 419, 427, 428, 464], "ζ = 1/4*": [46, 48, 53, 57, 67, 74, 90, 101, 104, 111, 122, 155, 171, 178, 188, 193, 204, 249, 310, 319, 390, 416, 443, 469], "ζ = 3/8*": [54, 59, 64, 72, 79, 86, 92, 97, 105, 106, 132, 158, 175, 178, 199, 201, 219, 241, 319, 343, 360, 396, 456, 470], "ζ = 1/2": [56, 56, 79, 79, 84, 84, 97, 97, 99, 99, 144, 144, 181, 181, 205, 205, 232, 232, 336, 336, 371, 371, 466, 466]}, "(ζ, ζ, 0)": {"ζ = 0": [0, 0, 0, 35, 37, 55, 88, 106, 106, 110, 117, 117, 168, 178, 178, 183, 188, 262, 299, 306, 419, 432, 432, 461], "ζ = 1/8*": [24, 33, 50, 54, 54, 68, 77, 102, 109, 125, 129, 131, 175, 182, 185, 187, 190, 253, 292, 309, 411, 416, 442, 471], "ζ = 1/4*": [21, 50, 57, 73, 82, 83, 85, 108, 110, 132, 163, 165, 179, 189, 199, 205, 206, 242, 282, 307, 365, 368, 483, 496], "ζ = 3/8*": [15, 46, 51, 54, 97, 105, 106, 112, 123, 131, 191, 192, 195, 197, 213, 216, 222, 234, 276, 299, 307, 318, 516, 519], "ζ = 1/2": [12, 12, 52, 52, 111, 111, 115, 115, 127, 127, 201, 201, 203, 203, 221, 221, 228, 228, 275, 275, 295, 295, 528, 528]}, "(0, 0, ζ)": {"ζ = 0": [0, 0, 0, 35, 35, 55, 91, 106, 106, 110, 110, 117, 117, 178, 178, 188, 244, 262, 299, 299, 306, 432, 432, 539], "ζ = 1/8*": [10, 10, 18, 35, 35, 55, 89, 105, 105, 110, 110, 117, 117, 178, 178, 188, 245, 261, 299, 299, 306, 432, 432, 539], "ζ = 1/4*": [18, 18, 34, 35, 35, 55, 84, 105, 105, 109, 109, 118, 118, 178, 178, 187, 246, 261, 299, 299, 306, 432, 432, 539], "ζ = 3/8*": [24, 24, 35, 35, 50, 55, 75, 105, 105, 108, 108, 119, 119, 178, 178, 187, 247, 260, 299, 299, 306, 432, 432, 539], "ζ = 1/2": [27, 27, 34, 34, 55, 64, 64, 105, 105, 108, 108, 119, 119, 178, 178, 186, 247, 260, 299, 299, 306, 432, 432, 539]}}, "density_of_states": {"bin_width_cm-1": 40, "percent_of_modes": [4, 16, 19, 7, 16, 11, 3, 8, 4, 3, 2, 3, 4, 1]}, "mean_frequency_cm-1": 193, "mean_frequency_by_element_cm-1": {"Ag": 76, "La": 133, "O": 373, "S": 192}, "debye_temperature_of_the_mean_frequency_K": 371, "widest_gap_cm-1": 13, "branch_groups": [{"branches": 18, "range_cm-1": [0, 262], "kinetic_energy_percent": {"Ag": 33, "S": 33, "La": 32}}, {"branches": 6, "range_cm-1": [275, 539], "kinetic_energy_percent": {"O": 95}}], "zero_point_energy_meV_per_atom": 36.0, "vibrational_free_energy_meV_per_atom": {"50 K": 35, "100 K": 30, "200 K": 10, "298 K": -20, "600 K": -155, "1000 K": -393}, "vibrational_entropy_J_per_K_mol_atoms": {"50 K": 5.1, "100 K": 12.9, "200 K": 25.3, "298 K": 34.0, "600 K": 50.5, "1000 K": 63.1}, "isochoric_heat_capacity_J_per_K_mol_atoms": {"50 K": 8.0, "100 K": 14.7, "200 K": 20.6, "298 K": 22.7, "600 K": 24.3, "1000 K": 24.7}, "isochoric_specific_heat_at_298_K_J_per_g_K": 0.308, "mean_on_site_force_constant_N_per_m": {"Ag": 47, "La": 177, "O": 139, "S": 75}, "rms_displacement_along_one_axis_at_298_K_Å": {"Ag": 0.164, "La": 0.077, "O": 0.085, "S": 0.1}, "rms_displacement_along_one_axis_at_0_K_Å": {"Ag": 0.052, "La": 0.034, "O": 0.057, "S": 0.055}, "rms_displacement_by_axis_at_298_K_Å": {"Ag": {"c": 0.15, "perpendicular to c": 0.171}, "La": {"c": 0.082, "perpendicular to c": 0.075}, "O": {"c": 0.096, "perpendicular to c": 0.079}, "S": {"c": 0.096, "perpendicular to c": 0.103}}}, "ground_state": {"method": "r²SCAN", "program": "dft", "energy_above_hull_meV_per_atom": 0, "magnetic_order": "none"}, "notes_on_the_results": {"notes": ["The zone's boundary is listed only where a wave doubles the cell. The softest mode there has 100% of its kinetic energy on Ag, and moves the atoms mostly perpendicular to c. Ag moves furthest."]}, "run_times": {"this_property": ["r²SCAN single point, 9 runs (8 atoms, 144 k-points): 7 to 35 s each on 4 vCPUs (AMD EPYC), summing to 3.8 min.", "r²SCAN single point, 22 runs: from 12 s (16 atoms, 72 k-points) to 38 s (32 atoms, 36 k-points) on 16 vCPUs (AMD EPYC), summing to 8.0 min.", "r²SCAN DFPT permittivity and Born charges with their ground state (8 atoms, 100 k-points, further k-points of its own for the field's response): 37 s on 4 vCPUs (AMD EPYC).", "phonopy, phonon spectrum and thermal properties from given force constants (8 atoms): 2 s on 4 vCPUs (AMD EPYC).", "phonopy, phonon density of states from given force constants (8 atoms): 1 s on 4 vCPUs (Intel Xeon).", "phonopy, phonon dispersion from given force constants (8 atoms): 1 s on 4 vCPUs (Intel Xeon).", "Together these used 2.4 vCPU-hours."]}}